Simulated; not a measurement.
{"formula": "Ag3AsS4", "space_group": "Pmn2_1", "property": "lattice thermal conductivity", "of": {"temperature_K": 300}, "method": {"name": "the phonons' Boltzmann equation with three-phonon, four-phonon and isotope scattering, and wave-like tunnelling between branches, on forces from r²SCAN", "program": "The DFT code, phono3py 4.13 and FourPhonon 1.3, with our own scripts for the force constants", "known_error": "In our tests near 300 K, some in PBEsol, crystals that were too anharmonic for this method or had imaginary modes came out at 0.3 to 4 times the measured value."}, "notes": ["An element's sites are numbered in the order in which the structure lists them.", "Wavevectors q are in the reciprocal axes of the conventional cell.", "The remaining notes are on the crystal's structure and ground state.", "r²SCAN puts Cu's and Ag's filled d levels too high, so such a compound's gap is typically 0.6 to 1.1 eV too narrow, and can close."], "caution": "Some of these results are doubtful; see the notes after them.", "values": {"conductivity_W_per_m_K": null}, "structure": {"cell": {"a": 7.817, "b": 6.987, "c": 6.615}, "sites": [["Ag", "2a", 0, 0.1495, 0], ["Ag", "4b", 0.2327, 0.3096, 0.46], ["As", "2a", 0, 0.8143, 0.4792], ["S", "2a", 0, 0.1029, 0.6101], ["S", "2a", 0, 0.8132, 0.1485], ["S", "4b", 0.2294, 0.6592, 0.5839]], "relaxed_in": "r²SCAN", "starting_structure": "a measured one from the Crystallography Open Database"}, "ground_state": {"method": "r²SCAN", "program": "dft", "energy_above_hull_meV_per_atom": 0, "magnetic_order": "none"}, "notes_on_the_results": {"notes": ["The conductivity isn't settled, since at 300 K the calculated widths of its phonons are on average 13.4% of their frequencies, and we trust this perturbation theory only up to 8%. The fitted force constants give no imaginary phonon.", "The solution itself came to 0.29 W/(m K), as a mean over directions. That and the figures below may be far off, and count as no values. In our tests, crystals that were too anharmonic mostly came out at 0.4 to 0.9 times their measured conductivities, but CuI at 4 times. The force constants were fitted to the forces in 86 randomly displaced supercells, with Born charges found by perturbation theory with r²SCAN.", "By direction, the solution came to 0.31 W/(m K) along a, 0.26 along b and 0.30 along c.", "The heat capacity is 1.70 MJ/(m³ K). In displacements as large as classical thermal motion's, the cubic forces are 25% of the harmonic ones. The strongest bonds set that figure, which says little of a loosely held atom. Over all the modes, most of which carry little heat, the phonons' widths are on average 13.4% of their frequencies. Four-phonon collisions make 29% of the scattering of those that carry the heat.", "Half of the heat is carried by phonons below 24 cm⁻¹, and nine tenths below 135, in a spectrum that reaches 395 and whose widest gap runs from 260 to 344. Half is carried by free paths of over 2.2 nm, in modes that hold 0.62% of the heat capacity. Half is carried by phonons that are faster than 1.2 km/s, and half by those that live longer than 1.8 ps. These medians follow whichever modes still carry the heat, so more scattering can raise them.", "By frequency, in steps of 25 cm⁻¹ from zero, the shares of the heat are 51, 25, 8, 4, 1, 2, 0, 1, 2 and 2%, with 5% above 250. By branch, counted from the lowest at each wavevector, the first 6 carry 18, 30, 5, 2, 2 and 2%, and the other 42 together 42%.", "These are the 8 modes with the largest shares of the heat on this mesh of 441 wavevectors, each with its number of equivalent wavevectors, its frequency, speed and lifetime, and their joint share: branch 2 at q = (1/7, 0, 0), ×2, 10 cm⁻¹, 1.6 km/s, 27 ps, 6.2%; branch 2 at q = (0, 0, 1/9), ×2, 8 cm⁻¹, 1.5 km/s, 26 ps, 4.7%; branch 2 at q = (1/7, 0, 1/9), ×4, 15 cm⁻¹, 1.7 km/s, 8.0 ps, 3.7%; branch 1 at q = (1/7, 0, 0), ×2, 9 cm⁻¹, 1.5 km/s, 17 ps, 3.4%; branch 2 at q = (0, 1/7, 0), ×2, 11 cm⁻¹, 1.5 km/s, 14 ps, 3.3%; branch 8 at q = (0, 1/7, 1/9), ×4, 36 cm⁻¹, 2.9 km/s, 1.8 ps, 2.6%; branch 1 at q = (0, 1/7, 0), ×2, 10 cm⁻¹, 1.4 km/s, 12 ps, 2.4%; branch 2 at q = (1/7, 1/7, 1/9), ×8, 17 cm⁻¹, 1.4 km/s, 4.4 ps, 2.4%. The modes nearest Γ also stand for the longer waves that the mesh misses, so their shares, and those of the lowest frequencies, depend on the mesh. The four-phonon rates are sampled at random, so the lifetime and share of a mode that is scattered mostly that way can be far off.", "It would be 17% higher without four-phonon scattering, the same with one isotope of each element, and the same by relaxation times, which treat every collision as resisting the flow. Tunnelling between modes gives 65% of it, or 0.19 W/(m K), which is left out of the shares of the heat above. Our own correction for the longest sound waves, which phono3py's mesh samples poorly, gives 6% of the conductivity. In grains of 100 nm, whose walls scatter every phonon, it is 0.28 W/(m K), or 97% as much. Of the heat in those grains, tunnelling aside, half is carried below 27 cm⁻¹ and nine tenths below 188, and the lowest three branches carry 49%. With the bulk crystal's tunnelling, the conductivity within such a grain is 0.30 W/(m K) along a, 0.26 along b and 0.29 along c. Tunnelling isn't calculated again for the mean values without four-phonon scattering, with one isotope of each element and in grains, but is held at 0.19 W/(m K).", "By the fitted force constants, the lowest optical mode at Γ is 26 cm⁻¹, with 88% of its kinetic energy on Ag (57% on Ag2 and 31% on Ag1) and 10% on S; and the lowest mode of the waves that double the cell, at q = (1/2, 1/2, 0), is 12 cm⁻¹, with 87% of its kinetic energy on Ag (50% on Ag2 and 37% on Ag1) and 12% on S. Under 40 cm⁻¹ the fit can be off by tens of cm⁻¹, and can hide a weak instability.", "At 300 K its phonons are strongly damped. Heat then also shifts their frequencies, which is left out, and can change the value by a third or more.", "In its harmonic spectrum, by frozen waves, a mode at Γ or on the zone's boundary is too soft, beside the calculation's noise, to be sure of its frequency or that it's real."]}, "run_times": {"this_property": ["Drawing of randomly displaced supercells: 1 s on 4 vCPUs (AMD EPYC).", "r²SCAN single point, 90 runs: from 10 s (64 atoms, 4 k-points) to 54 s (80 atoms, 12 k-points) on 16 vCPUs (AMD EPYC), summing to 34 min.", "r²SCAN DFPT permittivity and Born charges with their ground state (16 atoms, 72 k-points, 294-point k-mesh for the density and further k-points of its own for the field's response): 11 s on one H100 GPU.", "phono3py and FourPhonon, phonon Boltzmann transport with three-phonon scattering and randomly sampled four-phonon processes, after a fit of force constants to given forces (16 atoms, 441 three-phonon q-points): 2.4 min on 16 vCPUs (AMD EPYC).", "Together these used 9.8 vCPU-hours and 11 s of an H100."]}}